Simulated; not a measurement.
{"formula": "LaZr3F15", "space_group": "R3m", "property": "piezoelectric response", "method": {"name": "r²SCAN, from the Berry phases and stresses of strained cells, the Born charges and the vibrations at Γ, at 0 K", "program": "dft", "known_error": "In our tests of r²SCAN on three crystals like wurtzite, d₃₃ was 2 to 20% from the measured one, and a soft crystal's coefficients, or those whose electrons' and atoms' parts largely cancel, can be much further off."}, "notes": ["The coefficients are the independent ones of one domain, in Voigt's notation, with x along a and y in the plane of a and b. e is for a held strain, and d for a free crystal. Both change sign in the inverted crystal.", "The remaining notes are on the crystal's structure and ground state.", "The gap of a halide in r²SCAN is typically 25 to 35% too narrow, by our tests."], "caution": "Some of these results are doubtful; see the notes after them.", "structure": {"cell": {"a": 12.407, "c": 6.213}, "sites": [["La", "3a", 0, 0, 0.0217], ["Zr", "9b", 0.1442, 0.8558, 0.5161], ["F", "9b", 0.0741, 0.9259, 0.3107], ["F", "9b", 0.0801, 0.9199, 0.755], ["F", "9b", 0.2189, 0.7811, 0.7028], ["F", "18c", 0.0802, 0.3746, 0.2954]], "relaxed_in": "r²SCAN", "starting_structure": "a calculated one from the Open Quantum Materials Database"}, "values": {"largest_longitudinal_e_C_per_m2": null, "largest_longitudinal_d_pC_per_N": null, "largest_shear_d_pC_per_N": null, "size_of_hydrostatic_d_pC_per_N": null, "largest_longitudinal_g_mV_m_per_N": null, "largest_thickness_coupling_k2_percent": null, "largest_shear_thickness_coupling_k2_percent": null, "largest_clamped_film_e31f_C_per_m2": null, "largest_harvesting_figure_GPa": null, "e_C_per_m2": null, "d_pC_per_N": null}, "ground_state": {"method": "r²SCAN", "program": "dft", "energy_above_hull_meV_per_atom": 23, "magnetic_order": "none"}, "notes_on_the_results": {"notes": ["The numbers that follow are only as calculated, and are too unsure to count as results. A small error in the forces would change the coefficients e by more than a quarter, mostly through the vibration at 20 cm⁻¹. That vibration's kinetic energy is 93% F.", "Piezoelectric stress coefficients, with x along a and y in the plane of a and b: e₁₅ = −0.67, e₂₂ = −0.69, e₃₁ = −0.03 and e₃₃ = 0.37 C/m². Strain coefficients, for a free crystal, as calculated but too unsure to count: d₁₅ = −50.6, d₂₂ = −1.9, d₃₁ = −3.2 and d₃₃ = 8.5 pC/N.", "Elastic constants, with the atoms free and no field: C₁₁ = 133, C₁₂ = 41.6, C₁₃ = 61.9, C₃₃ = 91.0, C₄₄ = 12.4 and C₁₄ = −10.2 GPa.", "The longitudinal e is largest in size along (x, y, z) = (0.00, 0.93, 0.36), at −0.97 C/m². Of that, +0.02 comes from the electrons with the atoms held, and −0.99 from the atoms' shifts, to which the vibration at 20 cm⁻¹ (93% F, by kinetic energy) gives −0.95.", "The coupling k² of a plate's longitudinal thickness vibration is too unsure to count as a result, since a strain or a vibration is so soft that a small error in its stiffness would change it by more than a quarter. A shear thickness vibration's k² is too unsure to count as a result, since a small error in the forces would change it by more than a quarter.", "A clamped film's transverse coefficient e₃₁,f is too unsure to count as a result, since a small error in the forces would change it by more than a quarter.", "The strain coefficients d are too unsure to count one by one, since together they would change by more than a quarter with C₁₁, C₂₂, … C₆₆ each 1 GPa stiffer and the vibrations stiffer by their likely error. Most of that change comes from the vibrations, the lowest of which is at 20 cm⁻¹. So stiffened, the largest longitudinal d would be 7.7 pC/N, a plate's largest voltage coefficient g would be 90.4 mV m/N and the largest shear coefficient would be 14.4 pC/N. The hydrostatic coefficient, which is the polarisation that an equal pressure on all sides gives, is less sensitive, and is 2.1 pC/N in size. For a field along the polar axis, in whichever sense gives the larger result, the least of the three principal strain coefficients is −3.2 pC/N.", "Those oversensitive figures came out as follows: the longitudinal k² 4.6%, the shear k² 16.3%, e₃₁,f 1.05 C/m², e₃₁,f²/ε 7.3 GPa, the largest longitudinal d 20.4 pC/N, a plate's largest g 128.6 mV m/N and the largest shear coefficient 50.7 pC/N.", "The lowest vibration at Γ, at 20 cm⁻¹, is too near zero to tell whether the crystal would distort."]}, "run_times": {"this_property": ["r²SCAN DFPT Γ-point phonons, permittivity and Born charges with their ground state (19 atoms, 54 k-points, further k-points of its own for the field's response): 60 s on 16 vCPUs (Intel Xeon).", "r²SCAN single point with Berry-phase polarisation, 5 runs (19 atoms, 4×4×4 k-mesh): 30 to 45 s each on 4 vCPUs (Intel Xeon), summing to 3.3 min.", "Together these used 29 vCPU-minutes."]}}